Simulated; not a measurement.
{"formula": "CoPt2Cu", "space_group": "P4/mmm", "property": "band gap", "method": {"name": "HSE06, without phonons or spin–orbit coupling", "program": "dft", "known_error": "In our tests HSE06 closed several narrow gaps, of up to 0.3 eV, and an optical one of 0.75 eV. A zero can also be false where the real crystal has a lower symmetry."}, "notes": ["The remaining notes are on the crystal's structure and ground state.", "r²SCAN can give a metal moments that are too large, or that the real one lacks, and can choose the wrong order."], "structure": {"cell": {"a": 2.722, "c": 7.23}, "sites": [["Co", "1a", 0, 0, 0], ["Pt", "2h", 0.5, 0.5, 0.247], ["Cu", "1b", 0, 0, 0.5]], "relaxed_in": "r²SCAN", "starting_structure": "a calculated one from the Alexandria database"}, "values": {"band_gap_eV": 0.0}, "ground_state": {"method": "r²SCAN", "program": "dft", "energy_above_hull_meV_per_atom": 0, "band_gap_eV": 0.0, "band_gap_with_spin_orbit_eV": 0.0, "magnetic_order": "ferromagnetic"}, "notes_on_the_results": {"notes": ["Neither spin has a gap at the Fermi level in HSE06."]}, "run_times": {"this_property": ["HSE06 single point with band energies (4 atoms, 288 k-points, bands at 10 k-points, spin-polarised): 19 s on 16 vCPUs (AMD EPYC).", "HSE06 single point (4 atoms, 288 k-points, spin-polarised): 13 s on 16 vCPUs (AMD EPYC).", "Together these used 8.5 vCPU-minutes."]}}